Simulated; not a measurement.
{"formula": "Am2Nb2O7", "space_group": "Cmc2_1", "property": "orbital make-up of the electronic states", "method": {"name": "r²SCAN, with Löwdin's projections of the states", "program": "our DFT code", "known_error": "In our tests on 61 crystals, our DFT code and VASP agreed within 0.05 eV on a centre and 1 point on a share nine times in ten, but another choice of orbitals often changes a share by 10 to 60% of itself, and typically moves a centre by 0.1 eV, or by 0.3 for an early metal's d and 0.7 for a metal's p."}, "notes": ["Our DFT code projects the states on free atoms' orbitals, made orthogonal by Löwdin's method, and our own script averages over energy, so counts and shares are approximate.", "A shell's centre is the mean energy of the middle 80% of its filled states, over all its element's atoms, and its marks are the means around their 10% and 90% points. Its count includes its share of the bonds, so a formally empty shell has one too.", "What a shell has below the lowest energy that is counted, as in the 2s bands of N, O and F, is left out, so its count can be short.", "Energies are from the Fermi level, and states are counted down to −12 eV. A shell may have gaps between its marks, so its centre is a mean and needn't be a level. Weight in a distant band can pull a mark far out, and the centre too.", "In reality the 5f states of Am are much changed by spin–orbit coupling and by correlation, which are left out, so their figures are only a rough guide.", "Densities of states are of both spins, and are converged to about 5%, except beside narrow peaks and in dips. Those at the Fermi level are averaged over about 0.1 eV, so beside a steep edge they take in its tail.", "The rest of the states lies in shells that aren't named, such as most elements' outer s, or in no orbital, as between the atoms. Most metals' empty p shells aren't projected on, so their neighbours' counts and shares take in part of that weight.", "The d shell of Am is wide enough to take in part of the neighbours' states, so its weight in the filled states and at the Fermi level can be too high.", "The remaining notes are on the crystal's structure and ground state.", "Nearly all the compounds of Am from which the hull is built are copies of like elements' compounds, so a missing competing phase is likelier than usual.", "A partly filled 5f shell has several states in r²SCAN, and a calculation can end in one that is up to 0.1 eV per atom above the lowest, with another gap and another ranking of the magnetic orders. In our tests against measurement, r²SCAN bound trivalent americium too weakly, by about 0.8 eV for each Am atom, and tetravalent by 0.4. So it can make americium divalent where it really isn't.", "The ground state's moments on americium are the spins alone, without the orbital moments that spin–orbit coupling brings. In trivalent americium, the usual kind, the orbital moment cancels the spin, so americium may really have no moment.", "r²SCAN puts the filled 5f levels of americium too high and the empty ones too low, which can close a gap.", "Without a U, r²SCAN can turn an insulating oxide or halide with moments into a metal.", "r²SCAN can give a metal moments that are too large, or that the real one lacks, and can choose the wrong order."], "caution": "The crystal's structure or ground state is in some doubt; see the notes after the results.", "structure": {"cell": {"a": 4.016, "b": 26.756, "c": 5.601}, "sites": [["Am", "4a", 0, 0.0602, 0], ["Am", "4a", 0, 0.2131, 0.4286], ["Nb", "4a", 0, 0.3401, 0.4559], ["Nb", "4a", 0, 0.4466, 0.9693], ["O", "4a", 0, 0.0497, 0.4653], ["O", "4a", 0, 0.1561, 0.9705], ["O", "4a", 0, 0.2847, 0.6837], ["O", "4a", 0, 0.2942, 0.1925], ["O", "4a", 0, 0.3916, 0.7339], ["O", "4a", 0, 0.4046, 0.2565], ["O", "4a", 0, 0.4909, 0.6636]], "relaxed_in": "r²SCAN", "starting_structure": "a guess, made by putting other elements into another crystal's structure, with its cell estimated from like compounds, by learned potentials and a fit to DFT's volumes"}, "values": {"filled_shells": {"Am 6d": {"electrons_per_atom": 0.9, "centre_eV": -5.94, "lower_mark_eV": -7.5, "upper_mark_eV": -3.7}, "Am 5f": {"electrons_per_atom": 6.6, "centre_eV": -0.62, "lower_mark_eV": -1.6, "upper_mark_eV": -0.3}, "Nb 4d": {"electrons_per_atom": 2.7, "centre_eV": -6.35, "lower_mark_eV": -8.1, "upper_mark_eV": -1.3}, "O 2p": {"electrons_per_atom": 4.8, "centre_eV": -5.54, "lower_mark_eV": -7.5, "upper_mark_eV": -4.1}}, "states_at_the_fermi_level_per_eV_per_atom": 0.52, "mean_states_per_eV_per_atom_in_ranges_from_the_fermi_level": {"−1.5 to 0 eV": 0.85, "−0.3 to 0 eV": 0.52, "0 to 0.3 eV": 0.31, "0 to 1.5 eV": 0.41}, "shares_at_the_fermi_level_percent": {"Am 5f": 73, "Nb 4d": 16, "O 2p": 8, "Am 6d": 1, "the rest": 2}, "states_at_the_fermi_level_per_eV_per_atom_of_its_element": {"Am 6d": 0.041, "Am 5f": 2.1, "Nb 4d": 0.47, "O 2p": 0.063}}, "ground_state": {"method": "r²SCAN", "program": "our DFT code", "energy_above_hull_meV_per_atom": 8, "magnetic_order": "antiferromagnetic", "kind_of_order_is_decided_in_this_method": false}, "notes_on_the_results": {"notes": ["Within 1.5 eV of the Fermi level the density of states, per eV and atom and averaged over about 0.1 eV, is highest (2.18) at −0.45 eV. It stays above half of that from −0.83 to −0.28 eV. Unaveraged, it is under 0.002, as in a gap or a very light band, from about −3.57 to −1.22 eV.", "The remaining notes are on the crystal's structure and ground state.", "The magnetic order is undecided, since the lowest states are too close to rank with confidence.", "Spin–orbit coupling takes the ground state's density of states at the Fermi level from 0.52 to 0.66 per eV per atom."]}, "run_times": {"this_property": ["Our DFT code, r²SCAN single point with density of states (22 atoms, 567 k-points, 3,468-point k-mesh for the density of states, spin-polarised): 21 min on 16 vCPUs (Intel Xeon)."]}}